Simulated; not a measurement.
{"formula": "BeCdSn2As4", "space_group": "I-4", "property": "point defect", "of": {"defect": "C on As's site"}, "method": {"name": "r²SCAN+rVV10 supercell at one k-point, searched from several starting structures in PBEsol, corrected for its size, and set against HSE06's band edges", "program": "VASP 6.6.1, with our DFT code for the band edges and the permittivity, and pydefect 0.10.1 for the correction", "known_error": "Twenty-four acceptors' levels were 0.26 eV from measured ones on average, and mostly too deep; formation energies were 0.5 eV off for Schottky and Frenkel pairs, nearly all in halides, and a like calculation of neutral oxygen vacancies was 0.8 eV off."}, "notes": ["Charges from +1 to −1 were calculated, in a supercell of 48 atoms whose images lie 10.9 Å apart. There, at one mean-value k-point, away from Γ, VASP relaxed eight defect structures with PBEsol, and then, with r²SCAN+rVV10, the best at each charge that the defect held. A relaxation stops, often at its first step in the second functional, once it is predicted to gain under 4 meV more in the first or 8 meV in the second, and that gain is counted. One that runs out of steps may have up to 50 meV left. The size correction (after Kumagai and Oba) uses a static permittivity of 13.9 to 14.1 by axis, from our DFT code's perturbation theory with r²SCAN. That functional gives this crystal a direct gap of only 0.51 eV, so the permittivity is a rough one, from a coarse k-mesh that avoids the points of high symmetry.", "Only the nearest neighbours are listed, so longer bonds may be left out.", "The remaining notes are on the crystal's structure and ground state.", "With spin–orbit coupling a gap in r²SCAN+rVV10 is usually too narrow, so it needn't be nearer the real one than the gap without."], "caution": "The crystal's structure or ground state is in some doubt; see the notes after the results.", "values": {"host_band_gap_eV": 0.83, "stable_charges": [0, -1], "transition_levels": [{"charges": "0/-1", "above_valence_band_eV": 0.02, "below_conduction_band_eV": 0.81, "kind": "shallow acceptor"}], "formation_energy_with_fermi_level_at_valence_band_top_eV": {"0": 2.85, "-1": 2.87}, "formation_energy_with_fermi_level_in_mid_gap_eV": 2.45, "growth_for_these_energies": {"favours_the_defect": "most", "chemical_potentials_from_elements_at_0_K_eV": {"C": 0.0, "As": -0.29}, "in_equilibrium_with": ["the phases into which the crystal would decompose, in its place", "elemental C", "elemental Sn", "solid BeSnAs₂ from the Materials Project", "solid Be₂C from the Materials Project"]}}, "structure": {"cell": {"a": 5.817, "c": 11.733}, "sites": [["Be", "2a", 0, 0, 0], ["Cd", "2c", 0, 0.5, 0.25], ["Sn", "2b", 0, 0, 0.5], ["Sn", "2d", 0, 0.5, 0.75], ["As", "8g", 0.2238, 0.2248, 0.8854]], "relaxed_in": "r²SCAN+rVV10", "starting_structure": "a calculated one from the Open Quantum Materials Database"}, "ground_state": {"method": "r²SCAN+rVV10", "program": "our DFT code", "energy_above_hull_meV_per_atom": 22, "magnetic_order": "none"}, "notes_on_the_results": {"notes": ["Aligned by the mean electrostatic potential, HSE06's valence-band top lies 0.17 eV below r²SCAN+rVV10's, and its conduction-band bottom 0.18 eV above r²SCAN+rVV10's, whose gap is 0.49 eV with the supercell's settings. These values leave out spin–orbit coupling, which narrows the ground state's gap by 0.10 eV. Unless it is said below, a deep level stays put while those edges move, so its depth changes by that edge's shift.", "The level (0/−1) is shallow: no deeper state of its hole was found by a search that began in PBEsol, and a hydrogen-like model with a calculated band mass of 0.32 free-electron masses binds it by roughly 0.022 eV.", "At a charge of −1, it has 1 Be at 1.80 Å, 2 Sn at 2.19 Å and 1 Cd at 2.27 Å, where As had 1 Be at 2.28 Å, 2 Sn at 2.60 to 2.64 Å and 1 Cd at 2.61 Å.", "These energies put the crystal 22 meV per atom above its competing phases of other formulas, which is within the functional's error, so it is taken as level with them, which narrows the chemical potentials' range or fixes them.", "The remaining notes are on the crystal's structure and ground state.", "In r²SCAN+rVV10, a gap as narrow as this crystal's is often half the real one, or less."]}, "run_times": {"this_property": ["Our DFT code, r²SCAN single point, 2 runs (8 atoms): 9 s (4×4×4 k-mesh) and 15 s (200 k-points) on 4 vCPUs (AMD EPYC).", "Our DFT code, r²SCAN single point with band energies, 2 runs (8 atoms, 128 k-points): 10 s (bands at 3 k-points) and 24 s (bands at 97 k-points) on 4 vCPUs (AMD EPYC).", "Our DFT code, HSE06 single point with band energies (8 atoms, 75 k-points, bands at 1 k-point): 44 s on 16 vCPUs (AMD EPYC).", "Our DFT code, r²SCAN single point with band energies (8 atoms, 5×5×5 k-mesh, bands at 4 k-points): 15 s on 4 vCPUs (AMD EPYC).", "Our DFT code, r²SCAN DFPT permittivity and Born charges with their ground state (8 atoms, 4×4×4 k-mesh): 3.2 min on 16 vCPUs (AMD EPYC).", "Our DFT code, r²SCAN DFPT Γ-point phonons with their ground state (8 atoms, 4×4×4 k-mesh): 11 min on 16 vCPUs (AMD EPYC).", "pydefect, finite-size charge corrections, 7 runs: 2 to 3 s each on 4 vCPUs (AMD EPYC), summing to 15 s.", "Its runs, timed or not, include those on the perfect crystal, and any on an element, but not those behind its hull of competing phases."]}}